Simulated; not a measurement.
{"formula": "SrPt5", "space_group": "P6/mmm", "property": "Bader charges", "method": {"name": "r²SCAN, with Bader's analysis of the density", "program": "our DFT code", "known_error": "In our tests on over 100 crystals, our DFT code's and VASP's mean charges of an element differed by 0.01 e in the median, and by about 0.3 e at most, in perchlorates, where our DFT code's match a calculation with all the electrons."}, "notes": ["A Bader charge is not an oxidation state: in a salt it's usually smaller, and in an alloy it also counts how the atoms share the space.", "Our own script averages the atoms' charges, and gives any maximum of the density on a bond between two like atoms of a non-metal or metalloid to those atoms.", "Electrons between the atoms, as in an electride, count as an atom's unless the density has a maximum there.", "The values leave out spin–orbit coupling."], "structure": {"cell": {"a": 5.453, "c": 4.354}, "sites": [["Sr", "1a", 0, 0, 0], ["Pt", "2c", "1/3", "2/3", 0], ["Pt", "3g", 0.5, 0, 0.5]], "relaxed_in": "r²SCAN", "starting_structure": "a measured one from the Crystallography Open Database"}, "values": {"mean_charges_e": {"Sr": 1.48, "Pt": -0.3}, "mean_basin_volumes_Å3": {"Sr": 16.9, "Pt": 19.0}}, "ground_state": {"method": "r²SCAN", "program": "our DFT code", "energy_above_hull_meV_per_atom": 0, "magnetic_order": "none"}, "run_times": {"this_property": ["Our DFT code, r²SCAN single point with Bader charges (6 atoms, 972 k-points): 7 s on 4 vCPUs (AMD EPYC)."]}}